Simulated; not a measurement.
{"property": "formation energy and charge levels of a defect in a 2D semiconductor or insulator", "host": "monolayer PdSe₂ (pentagonal)", "formula": "PdSe2", "defect": "Cu on a site of Pd", "symbol": "Cu_Pd", "series": ["Atoms on a site of Pd, in monolayer PdSe₂, with what is put in changing", "Monolayers with Cu on the site of a cation, with the host changing"], "method": "Plane-wave PAW DFT in our DFT code, on a free-standing monolayer that repeats only in its plane, with no symmetry and no vibrations. r²SCAN+rVV10 made 67 rough relaxations in a cell of 48 sites at one k-point, from different sites, remade bonds, random moves and net spins, and from the lowest neutral shapes among 120 relaxations in the learned potential PET-MAD and in another. r²SCAN+rVV10 relaxed the lowest few at each charge in the main cell of 72 sites at Γ, and HSE06, which has no dispersion here, relaxed the lowest few of those, and each charge's shape at the next. r²SCAN+rVV10 also tried HSE06's lowest. rev-vdW-DF2 relaxed only r²SCAN+rVV10's lowest, or failing that HSE06's. Each of these three functionals has its own lattice, which is held. Forces were brought under 0.025 eV/Å. The charges from −2 to +2 were tried. The screened hybrid is a single point on HSE06's structure. It is r²SCAN with a share of exact exchange that follows the sheet's calculated screening, from 7% at short range to 100% at long range. Spin–orbit coupling is only in the values that name it, which are single points with any moment along the normal. Each listed charge's lowest state in the main cell was tested by our DFT code's search for lower electronic states. A charged cell is corrected to a lone defect by our own form of the dielectric-slab correction (after Komsa and others, Phys. Rev. X 4, 031044), with r²SCAN+rVV10's static polarisabilities and the far atoms' potentials.", "lab_check_and_known_error": "This kind missed its lab check for levels, sites and ionisation energies, and passed it for the type of doping. The levels were measured by tunnelling in Mo and W dichalcogenides on substrates, while these sheets are free, and are themselves uncertain by 0.1 to 0.35 eV. With spin–orbit shifts added, HSE06's one-electron levels missed 21 measured depths by 0.30 eV on average (14% of the gap, against a mark of 10%), mostly by being shallower, and ordered 87% of clearly different pairs rightly. Its charge transition levels missed 12 by 0.29 eV (15%), the screened hybrid's by 0.27 (14%), and both ordered only 55% rightly. HSE06 had the measured type of doping in 24 of 26 cases, and the site, shape or spin in 10 of 14, some of them measured on thicker crystals, and two hosts' ionisation energies missed by 3% on average. Before doubtful measurements were set aside those were 25 of 29, 10 of 15 and, for three hosts, 6%. No formation energy was checked against a measurement. In r²SCAN+rVV10, and mostly in Mo and W dichalcogenides, a cell about twice as large moved formation energies and levels by 0.02 eV on average (under 1% of the mean energy or gap), though a shallow carrier's can move by 0.2. In that functional VASP repeated 49 formation energies to 0.02 eV on average (0.7% of their mean size), and 99 levels to under 0.01 eV (0.3% of the gap). In 59 cases from across this kind, a search with three times the starts found an HSE06 state that was over 0.1 eV lower (4% of a typical gap) at 10 of 195 charges, by up to 0.85 eV, though at none in a Mo or W dichalcogenide.", "definitions": "A defect counts as named while its guests stay near their sites and no other atom leaves its own by most of a bond. Other defects of the same atoms, such as swaps, weren't searched in full. Charge transition levels are thermodynamic, between the lowest shapes and spins found at each charge, and include the weakly screened energy of charging a sheet in vacuum. Of the band gaps, only the screened hybrid's and G₀W₀'s have that energy too, so a level just beyond another method's edge (a negative depth) can be inside a free sheet's gap. The screened hybrid's depths can be a few tenths of an eV too large, as its gap is mostly wider than G₀W₀'s and lacks spin–orbit coupling. A substrate or a dielectric would narrow the gap, and make donors and acceptors shallower. A carrier spreads over the cell if its mean weight on the outer half of the atoms is over 60% of that on all. A charge that is only such a carrier isn't counted, and a method that doesn't hold a charge has no value for its levels. A defect that is positive at mid-gap acts as a donor, and one that is negative as an acceptor, while a neutral one may still be a deep trap. There two charges are given where a level lies within 0.1 eV, and a neutral defect's spread carrier counts as given up. The screening length is 2π times the in-plane polarisability. One-electron levels are Kohn–Sham eigenvalues above that method's valence band, aligned by the far atoms with no charge correction. They're among the ten bands on either side of the last filled one, less those that spread over the cell. Without spin or spin–orbit coupling each holds two electrons. HSE06's solid reservoirs have r²SCAN+rVV10's cells, which are scaled to its own minimum unless they hold layers, chains or molecules. In a limit that is rich in one of the host's elements, the monolayer sets the other's, and no further compound is considered. A method in which the monolayer is unstable against its elements has no such limits. Heights count from the bent sheet, and nearest atoms are in Å from the defect's middle, with z along the normal. Moments are Hirshfeld's. A small v is a vacancy.", "notes": ["HSE06 suits metals poorly, so its formation energies that rest on metallic Pd are less sure, though the levels don't rest on that. In HSE06, r²SCAN+rVV10 and rev-vdW-DF2 that metal has a cohesion of about 3.0, 4.4 and 4.0 eV an atom.", "At the charge +2, r²SCAN+rVV10 didn't hold a further hole at the defect.", "At the charge -2, r²SCAN+rVV10 didn't hold a further electron at the defect."], "host_values": {"lattice_constants_Å": {"HSE06": [5.681, 5.846], "r²SCAN+rVV10": [5.642, 5.846], "rev-vdW-DF2": [5.678, 5.882]}, "bonds_in_HSE06_Å": {"Se–Se": [2.37], "Pd–Se": [2.43, 2.44]}, "band_gap_eV": {"HSE06": 2.21, "screened hybrid": 2.8, "r²SCAN+rVV10": 1.61, "rev-vdW-DF2": 1.39, "r²SCAN+rVV10 with spin–orbit coupling": 1.6, "G₀W₀ from r²SCAN, on HSE06's structure": 2.54}, "valence_band_from_the_vacuum_eV": {"HSE06": -5.97, "screened hybrid": -6.3, "r²SCAN+rVV10": -5.61, "rev-vdW-DF2": -5.6, "r²SCAN+rVV10 with spin–orbit coupling": -5.61}, "static_screening_length_in_r²SCAN+rVV10_Å": 28.5, "formation_energy_eV_per_formula_unit": {"HSE06": -1.3, "r²SCAN+rVV10": -0.51, "rev-vdW-DF2": -0.38}}, "formation_energy_when_neutral_eV": {"from fcc Cu and fcc Pd": {"HSE06": 1.19, "r²SCAN+rVV10": 0.94, "rev-vdW-DF2": 0.94}, "on the two limits": "They are lower bounds, since a guest's own compounds with the host's elements may form first, which can raise them by several eV.", "Se-rich, with Cu from fcc Cu": {"HSE06": -0.11, "r²SCAN+rVV10": 0.43, "rev-vdW-DF2": 0.56}, "Pd-rich, with Cu from fcc Cu": {"HSE06": 1.19, "r²SCAN+rVV10": 0.94, "rev-vdW-DF2": 0.94}}, "charge_with_the_Fermi_level_at_mid_gap": {"HSE06": "0", "screened hybrid": "0", "r²SCAN+rVV10": "0", "rev-vdW-DF2": "0"}, "charges_stable_within_the_gap": {"HSE06": [1, 0, -1], "screened hybrid": [1, 0, -1]}, "charge_transition_levels": [{"transition": "(+1/0)", "from_the_vacuum_eV": {"HSE06": -5.76, "screened hybrid": -5.68, "r²SCAN+rVV10": -5.49, "rev-vdW-DF2": -5.48, "r²SCAN+rVV10 with spin–orbit coupling": -5.49}, "above_the_valence_band_eV": {"HSE06": 0.21, "screened hybrid": 0.62, "r²SCAN+rVV10": 0.12, "rev-vdW-DF2": 0.12, "r²SCAN+rVV10 with spin–orbit coupling": 0.12}, "below_the_conduction_band_eV": {"HSE06": 2.0, "screened hybrid": 2.18, "r²SCAN+rVV10": 1.49, "rev-vdW-DF2": 1.27, "r²SCAN+rVV10 with spin–orbit coupling": 1.49}}, {"transition": "(0/-1)", "from_the_vacuum_eV": {"HSE06": -3.99, "screened hybrid": -3.96, "r²SCAN+rVV10": -3.93, "rev-vdW-DF2": -4.13, "r²SCAN+rVV10 with spin–orbit coupling": -3.93}, "above_the_valence_band_eV": {"HSE06": 1.98, "screened hybrid": 2.34, "r²SCAN+rVV10": 1.68, "rev-vdW-DF2": 1.47, "r²SCAN+rVV10 with spin–orbit coupling": 1.67}, "below_the_conduction_band_eV": {"HSE06": 0.23, "screened hybrid": 0.47, "r²SCAN+rVV10": -0.07, "rev-vdW-DF2": -0.08, "r²SCAN+rVV10 with spin–orbit coupling": -0.07}}], "agreement_of_the_methods": "HSE06, r²SCAN+rVV10 and rev-vdW-DF2 agree on the sign of the formation energy from the elements, and span 0.25 eV, or 21% of the largest. HSE06, screened hybrid, r²SCAN+rVV10 and rev-vdW-DF2 agree on its charge at mid-gap. From the vacuum, the 4 functionals' (+1/0) levels span 0.28 eV, or 13% of HSE06's gap. From the vacuum, the 4 functionals' (0/-1) levels span 0.20 eV, or 9% of HSE06's gap.", "states": [{"charge": 1, "method": "HSE06", "net_spin_μB": 0, "structure": "One Cu lies on a site of Pd, with 4 Se at 2.38 Å.", "Bader_charges_e": ["Cu +0.49"], "one_electron_levels_in_the_gap_eV": {"HSE06": ["0.86: empty, 69% on Se, 19% on Cu, 12% on Pd", "2.08: empty, 56% on Se, 43% on Pd", "2.16: empty, 63% on Se, 36% on Pd"], "r²SCAN+rVV10 with spin–orbit coupling": ["0.48 (×2): empty", "1.49 (×2): empty", "1.53 (×2): empty"]}, "charge_correction_eV": 0.67, "nearest_atoms": ["Cu 0.00 0.00 0.00", "Se 0.61 -2.20 -0.65", "Se -0.61 2.20 0.65", "Se -2.20 -0.66 0.65", "Se 2.21 0.66 -0.65", "Se -3.45 0.70 -0.83", "Se 3.45 -0.70 0.82", "Se 0.65 3.61 -0.77", "Se -0.65 -3.61 0.77"]}, {"charge": 0, "method": "HSE06", "net_spin_μB": 1, "structure": "One Cu lies on a site of Pd, with 4 Se at 2.43 (×2) and 2.46 (×2) Å.", "largest_moments_μB": ["Cu 0.33", "Se 0.14", "Se 0.14", "Se 0.13", "Se 0.13"], "Bader_charges_e": ["Cu +0.54"], "one_electron_levels_in_the_gap_eV": {"HSE06": ["0.46: up, filled, 75% on Se, 13% on Pd, 12% on Cu", "1.75: down, empty, 59% on Se, 29% on Cu, 12% on Pd"], "r²SCAN+rVV10 with spin–orbit coupling": ["0.60: filled", "1.14: empty"]}, "nearest_atoms": ["Cu 0.00 0.00 0.00", "Se -0.62 2.23 0.73", "Se 0.62 -2.23 -0.73", "Se -2.22 -0.70 0.79", "Se 2.22 0.70 -0.79", "Se 3.44 -0.68 0.69", "Se -3.44 0.68 -0.69", "Se 0.62 3.61 -0.74", "Se -0.62 -3.61 0.74"]}, {"charge": -1, "method": "HSE06", "net_spin_μB": 0, "structure": "One Cu lies on a site of Pd, with 4 Se at 2.43 (×2) and 2.62 (×2) Å. The sheet bends by 0.2 Å across the cell.", "Bader_charges_e": ["Cu +0.42"], "one_electron_levels_in_the_gap_eV": {"HSE06": ["0.09: filled, 72% on Se, 24% on Pd, 5% on Cu", "0.12: filled, 72% on Se, 26% on Pd", "1.30: filled, 63% on Se, 26% on Cu, 10% on Pd"], "r²SCAN+rVV10 with spin–orbit coupling": ["0.08 (×4): filled", "1.27 (×2): filled"]}, "charge_correction_eV": 0.67, "nearest_atoms": ["Cu 0.00 0.00 0.00", "Se 0.59 -2.24 -0.71", "Se -0.60 2.24 0.71", "Se 2.30 0.74 -1.01", "Se -2.30 -0.74 1.01", "Se 3.44 -0.63 0.53", "Se -3.44 0.63 -0.53", "Se 0.61 3.61 -0.80", "Se -0.61 -3.61 0.80"], "next_states_found": [{"higher_by_eV": {"HSE06": 0.0}, "net_spin_μB": 0, "structure": "One Cu lies 0.21 Å along the normal and 0.26 Å sideways from a site of Pd, with 3 Se at 2.38 (×2) and 2.45 Å. From it, that site's other neighbours are 1 Se at 3.12 Å. The sheet bends by 0.3 Å across the cell."}]}], "run_times": ["r²SCAN+rVV10 single point in our DFT code (48 atoms): 26 s on 4 vCPUs (AMD EPYC).", "r²SCAN+rVV10 rough relaxations of the search, up to eight in turn, in our DFT code, 17 runs (48 atoms): 60 to 4,112 s each on 4 vCPUs (AMD EPYC, Intel Xeon).", "relaxations with a learned potential, and not DFT (48 atoms): 7 s on one shared H100.", "relaxations with the learned potential PET-MAD, and not DFT (48 atoms): 68 s on 16 vCPUs (Intel Xeon).", "r²SCAN+rVV10 single point in our DFT code, 5 runs (72 atoms): 30 to 105 s each on 16 vCPUs (AMD EPYC, Intel Xeon).", "r²SCAN+rVV10 relaxation in our DFT code, 8 runs (72 atoms): 61 to 402 s each on 16 vCPUs (AMD EPYC, AMD EPYC 9755, AMD EPYC 9R45, Intel Xeon).", "HSE06 single point in our DFT code (72 atoms): 16 s on one H200.", "HSE06 relaxation in our DFT code, 5 runs (72 atoms): 123 to 585 s each on 16 vCPUs (AMD EPYC, AMD EPYC 9755, Intel Xeon).", "HSE06 relaxation in our DFT code, 3 runs (72 atoms): 17 to 18 s each on one H100.", "HSE06 search for a lower electronic state in our DFT code, 4 runs (72 atoms): 26 to 40 s each on one H100.", "r²SCAN+rVV10 search for a lower electronic state in our DFT code, 4 runs (72 atoms): 174 to 494 s each on 16 vCPUs (AMD EPYC, Intel Xeon).", "screened hybrid single point in our DFT code (72 atoms): 26 s on one H200.", "screened hybrid single point with a search for a lower electronic state in our DFT code, 3 runs (72 atoms): 37 to 63 s each on one H100.", "rev-vdW-DF2 single point in our DFT code (72 atoms): 23 s on 16 vCPUs (AMD EPYC).", "rev-vdW-DF2 relaxation with a search for a lower electronic state in our DFT code, 3 runs (72 atoms): 66 to 648 s each on 16 vCPUs (AMD EPYC, Intel Xeon).", "r²SCAN+rVV10 spin–orbit single point in our DFT code (72 atoms): 11 s on one H200.", "r²SCAN+rVV10 spin–orbit single point with a search for a lower electronic state in our DFT code, 3 runs (72 atoms): 19 to 26 s each on one H100."]}